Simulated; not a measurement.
{"formula": "GeSiON2", "space_group": "P2_1", "property": "piezoelectric response", "method": {"name": "r²SCAN, from the Berry phases and stresses of strained cells, the Born charges and the vibrations at Γ, at 0 K", "program": "dft", "known_error": "In our tests of r²SCAN on three crystals like wurtzite, d₃₃ was 2 to 20% from the measured one, and a soft crystal's coefficients, or those whose electrons' and atoms' parts largely cancel, can be much further off."}, "notes": ["The coefficients are the independent ones of one domain, in Voigt's notation, with x along a and y in the plane of a and b. e is for a held strain, and d for a free crystal. Both change sign in the inverted crystal.", "The remaining notes are on the crystal's structure and ground state.", "The gap in r²SCAN is typically 20 to 30% too narrow, by our tests."], "structure": {"cell": {"a": 5.355, "b": 4.981, "c": 5.374, "beta": 116.65}, "sites": [["Ge", "2a", 0.0245, 0, 0.177], ["Si", "2a", 0.3326, 0.4985, 0.4774], ["O", "2a", 0.2353, 0.4326, 0.7171], ["N", "2a", 0.0929, 0.3566, 0.1696], ["N", "2a", 0.3498, 0.8371, 0.4203]], "relaxed_in": "r²SCAN", "starting_structure": "a calculated one from the Materials Project"}, "values": {"largest_longitudinal_e_C_per_m2": 0.34, "largest_longitudinal_d_pC_per_N": 2.0, "largest_shear_d_pC_per_N": 4.6, "size_of_hydrostatic_d_pC_per_N": 0.4, "largest_longitudinal_g_mV_m_per_N": 35.4, "largest_thickness_coupling_k2_percent": 0.6, "largest_shear_thickness_coupling_k2_percent": 2.0, "largest_clamped_film_e31f_C_per_m2": 0.37, "largest_harvesting_figure_GPa": 2.6, "e_C_per_m2": {"e14": 0.05, "e16": -0.19, "e21": -0.16, "e22": 0.34, "e23": -0.02, "e25": 0.07, "e34": -0.15, "e36": 0.05}, "d_pC_per_N": {"d14": 1.7, "d16": -3.5, "d21": -0.9, "d22": 1.3, "d23": 0.1, "d25": 0.9, "d34": -2.1, "d36": 1.7}, "elastic_constants_GPa": {"C11": 218, "C12": 38.6, "C13": 66.8, "C22": 292, "C23": 21.0, "C33": 183, "C44": 102, "C55": 74.0, "C66": 70.7, "C15": -17.2, "C25": -5.5, "C35": 0.5, "C46": 33.8}}, "ground_state": {"method": "r²SCAN", "program": "dft", "energy_above_hull_meV_per_atom": 50, "magnetic_order": "none"}, "notes_on_the_results": {"notes": ["The longitudinal e is largest in size along b, at +0.34 C/m². Of that, −0.47 comes from the electrons with the atoms held, and +0.81 from the atoms' shifts, to which the vibration at 816 cm⁻¹ (85% N, by kinetic energy) gives +0.67.", "A plate's most nearly longitudinal thickness vibration has a coupling k² of up to 0.6%, with the plate's normal along b. Along it, the static permittivity with the cell held is 6.9, and the stiffness against stretching is 292 GPa. A shear thickness vibration's k² is up to 2.0%, with the normal along (x, y, z) = (−0.84, 0.00, 0.54). Its motion is along (x, y, z) = (0.00, 1.00, 0.00), with an e of 0.23 C/m² in size and a stiffness at zero field of 49.1 GPa. The static permittivity along that normal is 5.9.", "In a film that its substrate holds in the plane, the transverse coefficient e₃₁,f, which is the charge on its faces for a stretch in the plane, is up to 0.37 C/m² in size, with the film's normal along (x, y, z) = (−0.76, 0.40, 0.51). With that normal, e₃₁,f is +0.37 C/m² for a stretch along (x, y, z) = (0.33, 0.92, −0.24), against +0.04 for one across that. Of the +0.37, −0.42 comes from the electrons with the atoms held, and +0.79 from the atoms' shifts. The harvesting figure e₃₁,f²/ε is up to 2.6 GPa, with the normal along (x, y, z) = (−0.77, 0.40, 0.50), where the film's relative permittivity is 6.1.", "In size, the largest longitudinal d is 2.0 pC/N, along (x, y, z) = (−0.74, 0.52, 0.43). The largest voltage coefficient g of a plate with electrodes on its faces, which is d over the free crystal's permittivity, both along its normal, is 35.4 mV m/N, along (x, y, z) = (−0.75, 0.51, 0.43). The largest shear coefficient of any cut is 4.6 pC/N in size, with the field along (x, y, z) = (−0.84, 0.00, 0.55), and the shear in a plane that contains the field. The hydrostatic coefficient, which is the polarisation that an equal pressure on all sides gives, is 0.4 pC/N in size. For a field along the polar axis, in whichever sense gives the larger result, the least of the three principal strain coefficients is −1.1 pC/N."]}, "run_times": {"this_property": ["r²SCAN DFPT Γ-point phonons, permittivity and Born charges with their ground state (10 atoms, 72 k-points, further k-points of its own for the field's response): 15 s on 16 vCPUs (AMD EPYC).", "r²SCAN single point with Berry-phase polarisation, 9 runs (10 atoms, 5×5×5 k-mesh): 8 to 22 s each on 4 vCPUs, summing to 2.3 min.", "Together these used 13 vCPU-minutes."]}}